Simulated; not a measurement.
{"formula": "Ta2O5", "space_group": "C2/c", "property": "point defect", "of": {"defect": "Cr on Ta's site"}, "method": {"name": "r²SCAN supercell at one k-point, searched from several starting structures in PBEsol, corrected for its size, and set against HSE06's band edges, with the energies of the states that are stable or nearly so from a larger supercell of 168 atoms", "program": "VASP 6.6.1, with our DFT code for the band edges and the permittivity, and pydefect 0.10.1 for the correction", "known_error": "Twenty-nine levels of Ti to Cu, nearly all in tetrahedral semiconductors, were 0.2 eV from measured ones on average, but both in gaps of over 3.5 eV were 0.8 too high; formation energies were 0.5 eV off for Schottky and Frenkel pairs, nearly all in halides, and a like calculation of neutral oxygen vacancies was 0.8 eV off; those tests had no larger supercell. This method failed a later check on 3d metals on a host atom's site, though it would have passed without the cases in Ge. It missed 8 of 35 measured levels, and we allowed at most a fifth. With each missed one put at a band edge, it was off by 19% of the gap on average, and a guess of mid-gap by 23%. That leaves out 10 more, which it hadn't been run for. Of the 19 in hosts other than Ge it missed 1, and was off by 10%, against that guess's 24%."}, "notes": ["Charges from +1 to −3 were calculated, in a supercell of 70 atoms whose images lie 9.7 Å apart. There, at one mean-value k-point, away from Γ, VASP relaxed 50 defect structures with PBEsol, and then, with r²SCAN, the best at each charge that the defect held. A relaxation stops, often at its first step in the second functional, once it is predicted to gain under 4 meV more in the first or 8 meV in the second, and that gain is counted. One that runs out of steps may have up to 50 meV left. The size correction (after Kumagai and Oba) uses a static permittivity of 20 to 47 by axis.", "The remaining notes are on the crystal's structure and ground state.", "In a wide-gap oxide of Ti, V, Nb, Ta, Mo or W, the gap in r²SCAN is typically 0 to 15% below the measured edge of absorption, by our tests."], "caution": "Some of these results are doubtful; see the notes after them.", "values": {"host_band_gap_eV": 4.69, "stable_charges": [1, 0, -1, -2], "transition_levels": [{"charges": "+1/0", "above_valence_band_eV": 1.59, "below_conduction_band_eV": 3.1}, {"charges": "0/-1", "above_valence_band_eV": 2.04, "below_conduction_band_eV": 2.65}, {"charges": "-1/-2", "above_valence_band_eV": 2.26, "below_conduction_band_eV": 2.43}], "formation_energy_with_fermi_level_at_valence_band_top_eV": {"+1": 0.05, "0": 1.64, "-1": 3.68, "-2": 5.94}, "formation_energy_with_fermi_level_in_mid_gap_eV": 1.24, "growth_for_these_energies": {"favours_the_defect": "most", "chemical_potentials_from_elements_at_0_K_eV": {"Cr": -4.54, "Ta": -8.07}, "in_equilibrium_with": ["O₂ gas at 1000 K and 1 bar", "solid CrTaO₄ from the Materials Project"]}, "unpaired_electrons": {"+1": 0, "0": 1, "-1": 2, "-2": 3}, "capture_of_a_carrier": {"charge_before": -1, "captures": "electron", "zero_phonon_line_eV": 2.43, "relaxation_energy_eV": 1.11, "mean_phonon_energy_meV": 82, "huang_rhys_factor": 13.6, "classical_barrier_to_nonradiative_capture_eV": 0.39, "emission_peak_if_radiative_eV": 1.32, "emission_width_at_300_K_eV": 0.74}}, "structure": {"cell": {"a": 12.82, "b": 4.867, "c": 5.534, "beta": 103.83}, "sites": [["Ta", "8f", 0.1403, 0.2463, 0.2653], ["O", "4e", 0, 0.1032, 0.25], ["O", "8f", 0.1103, 0.4452, 0.975], ["O", "8f", 0.2049, 0.0707, 0.6276]], "relaxed_in": "r²SCAN", "starting_structure": "a calculated one from the Open Quantum Materials Database"}, "ground_state": {"method": "r²SCAN", "program": "our DFT code", "energy_above_hull_meV_per_atom": 0, "magnetic_order": "none"}, "notes_on_the_results": {"notes": ["Aligned by the mean electrostatic potential, HSE06's valence-band top lies 0.72 eV below r²SCAN's, and its conduction-band bottom 0.33 eV above r²SCAN's, whose gap is 3.64 eV with the supercell's settings. These values leave out spin–orbit coupling, which narrows the ground state's gap by 0.04 eV. Unless it is said below, a deep level stays put while those edges move, so its depth changes by that edge's shift.", "With r²SCAN, VASP also relaxed the states that are stable or nearly so in a larger supercell, of 168 atoms whose images lie 12.8 Å apart, and corrected them likewise. That changed their energies by +0.01 eV at +1, +0.01 eV at 0, +0.05 eV at −1 and +0.12 eV at −2. The results include those changes, while the structures, the relaxation that follows a capture and any other state's energy are the first cell's. Counting from the valence-band top, the first cell alone gave (+1/0) at 1.60 eV; (0/−1) at 2.00 eV; (−1/−2) at 2.19 eV. A still larger cell might move the formation energy by up to as much again, either way.", "At a charge of +1, it has 6 O at 1.62 to 2.20 Å, where Ta had 6 O at 1.84 to 2.15 Å. At a charge of 0, with one unpaired electron and 77% of the atoms' spin on one Cr, it has 6 O at 1.63 to 2.13 Å, where Ta had 6 O at 1.84 to 2.15 Å. At a charge of −1, with two unpaired electrons and 88% of the atoms' spin on one Cr, it has 6 O at 1.73 to 2.09 Å, where Ta had 6 O at 1.84 to 2.15 Å. At a charge of −2, with three unpaired electrons and 94% of the atoms' spin on one Cr, it has 6 O at 1.89 to 2.08 Å, where Ta had 6 O at 1.84 to 2.15 Å.", "At a charge of −1 the defect can capture an electron from the conduction-band bottom, which frees 2.43 eV. The atoms then move, by 2.2 amu^½ Å in mass-weighted distance, and give 1.11 eV to phonons, so the emission peaks at 1.32 eV. Of that relaxation, 0.37 eV is the correction for the cell's size, mostly for the ions' polarisation beyond it. The motion and its forces are only those within the cell. By the forces that set off that motion, the phonons' mean energy is 82 meV, and so the Huang–Rhys factor is 14. That makes the band 0.71 eV wide at half its height in the cold, and 0.74 eV at 300 K. The two states' parabolas cross 0.39 eV up, which is the classical barrier to capture without light. Any error in HSE06's gap passes into these energies. Stiff modes rule the phonons' mean energy, so the Huang–Rhys factor is a lower bound. This isn't the light of a transition within Cr's own d or f shells, which wasn't calculated. In our tests in GaN, this method's emission peaks were 0.15 to 0.9 eV too low.", "At a charge of −1 at least one starting structure didn't settle, or rearranged the whole cell, and is left out. Where Cr has a partly filled d or f shell, its levels are less sure, since r²SCAN misplaces such a shell.", "With the Fermi level at the valence-band top, the formation energy is 12.61 eV at a charge of −3. By these runs that charge is never stable, and in a larger cell the defect may not keep it.", "O₂ is taken as no richer than at 1000 K and 1 bar, and all else is at 0 K. With the Fermi level less than 1.72 eV below the conduction-band bottom its energy is below zero, so it would form until it had pushed the Fermi level back.", "The charge −1 is stable by only 0.11 eV, which is within this method's error, so it may not be stable at all. Only the nearest neighbours are listed, so longer bonds may be left out. In such a compound of Ta, HSE06's gap may be too wide as well as too narrow, and the levels' depths err with it. The edges' error also passes into the formation energies of charged states, and of those with a shallow or localised carrier.", "The functionals r²SCAN and HSE06 agree that this defect can turn positive (a donor level) or negative (an acceptor level), and that it is stable at a charge of +1, 0, −1 and −2. A level counts here however deep it is, and needn't dope the crystal. Of the levels that can be compared, (+1/0) differs most: r²SCAN and HSE06 put it 34% and 22% of the way up their gaps, and differ by 12% of the gap. These results aren't independent: the hybrid starts from r²SCAN's structures and spins and tries no other charge, and r²SCAN takes HSE06's band edges. The defect wasn't calculated in DD-RSH-CAM.", "Across a series of dopants on Ta's site in this crystal, r²SCAN, HSE06 and DD-RSH-CAM mostly agree on the trend of the levels that all three give as values. Among 12 dopants, 37 pairs of those levels have the same charges and lie at least 5% of the gap apart in some functional, and all three put 31 of these pairs in the same order. That leaves out any level that one of them doesn't settle, on which they may agree less. On whether a dopant can turn positive, negative, both or neither anywhere in the gap, they agree for 11 of the 12 whose stable charges all three give."]}, "run_times": {"this_property": ["Our DFT code, r²SCAN single point (14 atoms, 60 k-points): 4 s on 4 vCPUs (AMD EPYC).", "Our DFT code, HSE06 single point with band energies (14 atoms, 36 k-points, bands at 7 k-points): 61 s on 16 vCPUs (AMD EPYC).", "Our DFT code, r²SCAN single point with band energies (14 atoms, 120 k-points, bands at 4 k-points): 8 s on 4 vCPUs (AMD EPYC).", "Our DFT code, r²SCAN DFPT Γ-point phonons, permittivity and Born charges with their ground state (14 atoms, 60 k-points, further k-points of its own for the field's response): 23 s on 16 vCPUs (AMD EPYC).", "pydefect, finite-size charge corrections, 52 runs: 2 to 4 s each on 4 vCPUs, summing to 1.9 min.", "Its runs, timed or not, include those on the perfect crystal, and any on an element, but not those behind its hull of competing phases."]}}